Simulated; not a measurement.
{"formula": "Th7Ir3", "space_group": "P6_3mc", "property": "surface energy and work function", "of": {"face": "(0 0 0 1)", "terminations": ["3 Ir, with 3 Th at 0.35 Å beneath it as cut", "4 Th, with 3 Th at 1.26 Å beneath it as cut"]}, "method": {"name": "r²SCAN on a slab", "program": "dft", "known_error": "In our r²SCAN tests, work functions were 0.2 eV too low on average and up to 0.7 (37 faces of 16 crystals), and five elements' mean surface energies within 21% of measurement; compounds' are untested."}, "notes": ["The surface stress is rough: in our test on one face of a metal, it went from 0.8 to 1.9 N/m with the mesh and the thickness.", "The cut breaks 24.0 Th–Th (3.49 to 3.89 Å) and 17.1 Th–Ir (3.00 to 3.66 Å) bonds per nm², for the two new faces together.", "The slab's two sides differ, so its energy and stress are their means, and any pair of numbers is in the order of the terminations.", "The slab is bare and stoichiometric. A learned potential (PET-OMat) chose its cut and starting positions, from which r²SCAN relaxed it, with its middle held. A reconstruction may have been missed, and no other thickness was tried.", "The values leave out spin–orbit coupling."], "structure": {"cell": {"a": 10.056, "c": 6.332}, "sites": [["Th", "2b", "1/3", "2/3", 0], ["Th", "6c", 0.1279, 0.8721, 0.1917], ["Th", "6c", 0.4577, 0.5423, 0.4896], ["Ir", "6c", 0.1872, 0.8128, 0.7468]], "relaxed_in": "r²SCAN", "starting_structure": "a calculated one from the Materials Project", "slab": {"atoms": 40, "thickness_A": 12.7, "surface_cell": {"a": 10.06, "b": 10.06, "gamma": 120.0}}}, "values": {"mean_surface_energy_J_per_m2": 1.23, "work_function_eV": [3.64, 3.04], "mean_tensile_surface_stress_averaged_over_directions_N_per_m": -0.1, "outer_atoms_move_out_from_slab_middle_A": [{"Ir": -0.51}, {"Th": {"least": -0.49, "greatest": -0.03}}]}, "ground_state": {"method": "r²SCAN", "program": "dft", "energy_above_hull_meV_per_atom": 0, "magnetic_order": "none"}, "run_times": {"this_property": ["The learned potential PET-OMat, first guess at the structure, which DFT may not use (20 atoms): 9 s on 4 vCPUs (Intel Xeon).", "The learned potential PET-OMat, screening and relaxations of candidate slabs, 3 runs (at most 112 atoms): from 55 s (1 face) to 2.8 min (11 faces) on 16 vCPUs (AMD EPYC), summing to 4.8 min.", "r²SCAN relaxation in a fixed cell, 4 runs (cell with vacuum): from 2.0 min (40 atoms, 16 k-points, 7 steps) to 7.0 min (60 atoms, 16 k-points, 7 steps) on 16 vCPUs, summing to 16 min.", "r²SCAN single point, 7 runs: from 70 s (20 atoms, 432 k-points) to 5.6 min (60 atoms, 36 k-points, cell with vacuum) on 16 vCPUs, summing to 20 min.", "Together these used 11 vCPU-hours.", "These runs were for 4 cuts of its faces together."]}}